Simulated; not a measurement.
{"formula": "YAlO3", "space_group": "Pnma", "property": "relaxed structure and ground state", "method": {"name": "PBE0", "program": "dft", "in_general": "The crystal is relaxed with density functional theory in a plane-wave PAW code, using PBE0, a hybrid functional with a quarter of exact exchange, with spin. DFT starts from a learned potential's guess (PET-MAD or PET-OMat) where that lies near the starting structure, and from the starting structure too where the guess goes far. A few collinear magnetic orders are tried wherever a moment survives, and the relaxation keeps the starting symmetry unless such an order lowers it. All this is at 0 K, for perfectly ordered crystals, without zero-point energy, spin–orbit coupling, a Hubbard U or long-range dispersion forces. Here r²SCAN relaxes each crystal first and searches its magnetic orders. PBE0 then relaxes it again on a coarser k-mesh, and its energy is corrected to the usual mesh by the change that r²SCAN shows between the two. In HSE06, where we tested it, that leaves an error of about 2 meV per atom in an insulator, and up to 20 in a metal. Where both functionals give a crystal no moments and a gap of over 0.15 eV, and r²SCAN shows that the coarser mesh displaces its structure, that is corrected in the same way."}, "structure": {"cell": {"a": 5.328, "b": 7.36, "c": 5.167}, "sites": [["Y", "4c", 0.0547, 0.25, 0.4874], ["Al", "4a", 0, 0, 0], ["O", "4c", 0.4771, 0.25, 0.5854], ["O", "8d", 0.2056, 0.545, 0.7052]], "relaxed_in": "PBE0", "starting_structure": "a calculated one from the Materials Project", "before_relaxation": {"space_group": "Pnma", "cell": {"a": 5.317, "b": 7.372, "c": 5.176}, "sites": [["Y", "4c", 0.0523, 0.25, 0.4881], ["Al", "4a", 0, 0, 0], ["O", "4c", 0.4787, 0.25, 0.5832], ["O", "8d", 0.2066, 0.5439, 0.7063]]}}, "values": {"volume_Å3_per_atom": 10.13, "density_g_per_cm3": 5.37, "formation_energy_eV_per_atom": -3.49, "band_gap_eV": 8.2, "least_direct_gap_eV": 8.22, "magnetic_order": "none"}, "notes_on_the_results": {"notes": ["Relaxed YAlO₃: space group Pnma, 20 atoms in the primitive cell, 10.13 Å³ per atom, 5.37 g/cm³", "Neighbours: Y has 8 O at 2.25 to 2.57 Å [1 more O at 2.99 Å]. Al has 6 O (4 at 1.90 and 2 at 1.92 Å) [AlO₆ octahedron]. O1 has 2 Al at 1.90 Å (152° apart) and 2 Y at 2.25 and 2.31 Å. O2 has 2 Al at 1.90 and 1.92 Å (152° apart) and 3 Y (1 at 2.28, 1 at 2.46 and 1 at 2.57 Å). The shortest Y–Al distance is 3.00 Å, Y–Y 3.62 Å and Al–Al 3.68 Å.", "Formation energy: −3.490 eV per atom, from hcp Y (space group P6_3/mmc, ferromagnetic in the lowest state that our search found in PBE0, unlike the real metal), fcc Al (space group Fm-3m) and O₂ molecules.", "Magnetism: no moments.", "r²SCAN had relaxed the crystal to 10.18 Å³ per atom.", "Band gap (PBE0): 8.20 eV, indirect, from Γ to a point near k = (0, 0, 0.2). At their nearest, the two edges' k-points lie 0.24 Å⁻¹ apart. The least direct gap is 8.22 eV, at Γ. On this structure r²SCAN's gap is 6.32 eV, and its least direct gap is 6.35 eV. Here k is in the reciprocal axes of the conventional cell."]}, "run_times": {"this_calculation": ["r²SCAN single point, 4 runs (20 atoms): from 10 s (54 k-points, spin-polarised) to 16 s (200 k-points) on 4 vCPUs (Intel Xeon), summing to 48 s.", "r²SCAN relaxation (20 atoms, 54 k-points, 5 steps): 21 s on 4 vCPUs (Intel Xeon Platinum 8259CL).", "PBE0 relaxation (20 atoms, 3×3×3 k-mesh, 5 steps): 34 s on 16 vCPUs (Intel Xeon).", "r²SCAN single point with band energies, 2 runs (20 atoms, 54 k-points): 26 s (bands at 12 k-points) and 27 s (bands at 80 k-points) on 4 vCPUs.", "PBE0 single point with band energies (20 atoms, 36 k-points, bands at 5 k-points): 20 s on 16 vCPUs (AMD EPYC).", "Together these used 23 vCPU-minutes."]}}